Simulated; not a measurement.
{"formula": "Ba2Ga3Sn", "space_group": "Pmm2", "property": "orbital make-up of the electronic states", "method": {"name": "r²SCAN, with Löwdin's projections of the states", "program": "our DFT code", "known_error": "In our tests on 61 crystals, our DFT code and VASP agreed within 0.05 eV on a centre and 1 point on a share nine times in ten, but another choice of orbitals often changes a share by 10 to 60% of itself, and typically moves a centre by 0.1 eV, or by 0.3 for an early metal's d and 0.7 for a metal's p."}, "notes": ["Our DFT code projects the states on free atoms' orbitals, made orthogonal by Löwdin's method, and our own script averages over energy, so counts and shares are approximate.", "A shell's centre is the mean energy of the middle 80% of its filled states, over all its element's atoms, and its marks are the means around their 10% and 90% points. Its count includes its share of the bonds, so a formally empty shell has one too.", "Energies are from the Fermi level, and states are counted down to −17 eV. A shell may have gaps between its marks, so its centre is a mean and needn't be a level. Weight in a distant band can pull a mark far out, and the centre too.", "Densities of states are of both spins, and are converged to about 5%, except beside narrow peaks and in dips. Those at the Fermi level are averaged over about 0.1 eV, so beside a steep edge they take in its tail.", "The rest of the states lies in shells that aren't named, such as most elements' outer s, or in no orbital, as between the atoms. Most metals' empty p shells aren't projected on, so their neighbours' counts and shares take in part of that weight.", "The empty d shell of Ba is projected on for the shares, and not for the counts.", "The d shell of Ba is wide enough to take in part of the neighbours' states, so its weight at the Fermi level can be too high.", "These states are calculated without spin–orbit coupling, which would split Ba 5p and Sn 5p."], "structure": {"cell": {"a": 4.502, "b": 5.174, "c": 7.822}, "sites": [["Ba", "1a", 0, 0, 0], ["Ba", "1c", 0.5, 0, 0.495], ["Ga", "1b", 0, 0.5, 0.3259], ["Ga", "1b", 0, 0.5, 0.6452], ["Ga", "1d", 0.5, 0.5, 0.18], ["Sn", "1d", 0.5, 0.5, 0.8321]], "relaxed_in": "r²SCAN", "starting_structure": "a calculated one from the Alexandria database"}, "values": {"filled_shells": {"Ba 5p": {"electrons_per_atom": 6.0, "centre_eV": -13.88, "lower_mark_eV": -14.1, "upper_mark_eV": -13.5}, "Ga 4s": {"electrons_per_atom": 1.2, "centre_eV": -6.55, "lower_mark_eV": -8.7, "upper_mark_eV": -3.3}, "Ga 4p": {"electrons_per_atom": 2.6, "centre_eV": -2.37, "lower_mark_eV": -7.7, "upper_mark_eV": -0.5}, "Sn 5s": {"electrons_per_atom": 1.3, "centre_eV": -7.58, "lower_mark_eV": -9.0, "upper_mark_eV": -4.1}, "Sn 5p": {"electrons_per_atom": 3.2, "centre_eV": -2.31, "lower_mark_eV": -6.6, "upper_mark_eV": -0.8}}, "states_at_the_fermi_level_per_eV_per_atom": 0.41, "mean_states_per_eV_per_atom_in_ranges_from_the_fermi_level": {"−1.5 to 0 eV": 0.58, "−0.3 to 0 eV": 0.41, "0 to 0.3 eV": 0.44, "0 to 1.5 eV": 0.4}, "shares_at_the_fermi_level_percent": {"Ba 5d": 50, "Ga 4p": 39, "Sn 5p": 7, "Ga 4s": 1, "the rest": 3}, "states_at_the_fermi_level_per_eV_per_atom_of_its_element": {"Ba 5d": 0.62, "Ga 4s": 0.007, "Ga 4p": 0.32, "Sn 5s": 0.009, "Sn 5p": 0.16}}, "ground_state": {"method": "r²SCAN", "program": "our DFT code", "energy_above_hull_meV_per_atom": 8, "magnetic_order": "none"}, "notes_on_the_results": {"notes": ["Within 1.5 eV of the Fermi level the density of states, per eV and atom and averaged over about 0.1 eV, is highest (0.89) at −1.35 eV. It stays above half of that from −2.48 to −0.63 eV, which reaches beyond those 1.5 eV. Within 1.5 eV of the Fermi level it is lowest (0.26) at −0.50 eV.", "The remaining notes are on the crystal's structure and ground state.", "The crystal lies 8 meV per atom above another structure of this formula, one from Alexandria in space group Fmmm."]}, "run_times": {"this_property": ["Our DFT code, r²SCAN single point with density of states, 2 runs (6 atoms, 280 k-points, 1,755-point k-mesh for the density of states): 33 to 41 s each on 16 vCPUs (AMD EPYC).", "Of these, the runs added for the analysis of the shells (methods run: r²SCAN) used 11 vCPU-minutes.", "Of these, the runs added for the analysis of the Fermi level (methods run: r²SCAN) used 8.8 vCPU-minutes.", "A calculation may also rest on runs that weren't added for it."]}}